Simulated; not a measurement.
{"series": "the step X• + H₂ → X–H + H (X is the site's own atom), at the dangling bonds in a stack of HfSiO₄ on Si(001)", "what_changes": "the site", "about": "These values are gathered from the members' own records, and the series may have further members that aren't given here. A pair of members is compared in the methods that have both. The methods disagree on it if two put it in opposite orders, each by more than any stated margin, and it's otherwise too close to tell if one is within that margin. Signs are counted likewise. A percentage is null where the mean size is within the margin. Agreement between methods doesn't show that they're right.", "quantities": [{"quantity": "the barrier from the start, in eV", "methods_and_checks": ["Plane-wave PAW DFT, with waves that fade out about a cutoff of 510 eV and end at 561, the one k-point (¼, ¼, ¼) and 0.01 eV of Gaussian smearing. A learned potential proposed each route, and r²SCAN and HSE06 each relaxed its ends and its elastic band, unless a member's note says otherwise. The other hybrids are single points on HSE06's path, and the other functionals on r²SCAN's. Each member has its own lowest route, so the partner atoms can differ, as well as what the series changes. A route has a start and an end. Each is this route's own local minimum, with the reactants or the products side by side, and their lowest form can lie well under it. A site alone was relaxed once from the clean stack's structure, with no search for lower forms. Against 10 measured activation energies of H₂'s reaction with dangling bonds and of the H's loss, with zero-point terms, HSE06 was 0.35 eV off on average (16% of their size). That missed our marks, but beat predicting no change between like cases. The others' mean misses were: HISS 0.36 eV (17%), r²SCAN 0.39 eV (18%). At the Si and Ge of a channel, its barriers counted from H₂ in the gas were on average 0.33 eV too low (21%), and its energies to free an H atom 0.48 eV too high (18%). Some of the measured barriers count from H₂ dissolved in the oxide, which could move that first error by 0.1 eV (6%) either way. Those are all in Si, SiGe, SiC or SiO₂, and no other material's, passivant's or step's energy was checked."], "members": [{"member": "a dangling bond on Si, backed by three Si, at H114, 0.6 Å into the Si from interface 1, the upper (001) face of Si under HfSiO₄", "note": "In HSE06 and r²SCAN the H that is given off ends bonded to Hf134, and not as a free atom. In r²SCAN another route's end, with the products placed otherwise, lies 0.87 eV under this one's, so the barrier from there is that much higher.", "HSE06": 1.07, "HISS": 1.08, "LC-ωPBE": 1.03, "r²SCAN": 1.04, "r²SCAN+rVV10": 1.04, "RPBE": 1.12}, {"member": "a dangling bond on Si, backed by three Si, at H126, 0.5 Å into the Si from interface 2, the lower (001) face of Si under HfSiO₄", "note": "In HSE06 and r²SCAN the H that is given off ends bonded to Si14, and not as a free atom. In HSE06 and r²SCAN the program warned that an end may lie above its minimum, which would make the barrier from it too low. In HSE06 the path passes a well of at least 0.41 eV, so it is more than one step, and only one of its tops was climbed. In r²SCAN the path passes a well of at least 0.64 eV, so it is more than one step, and only one of its tops was climbed. In r²SCAN the path dips at least 0.13 eV under its end on that side of the top, so the barrier from that dip is higher.", "HSE06": 1.05, "HISS": 1.08, "LC-ωPBE": 1.04, "r²SCAN": 1.03, "r²SCAN+rVV10": 1.02, "RPBE": 1.11}, {"member": "a dangling bond on Si, backed by two Si and one O, at H108, 0.7 Å into the Si from interface 1, the upper (001) face of Si under HfSiO₄", "note": "In HSE06 and r²SCAN the H that is given off ends bonded to Si95, and not as a free atom. In r²SCAN another route's end, with the products placed otherwise, lies 0.07 eV under this one's, so the barrier from there is that much higher.", "HSE06": 0.68, "HISS": 0.85, "LC-ωPBE": 1.0, "r²SCAN": 0.63, "r²SCAN+rVV10": 0.64, "RPBE": 0.53}, {"member": "a dangling bond on Si, backed by two Si and one O, at H120, 0.6 Å into the Si from interface 2, the lower (001) face of Si under HfSiO₄", "note": "In HSE06 and r²SCAN the H that is given off ends bonded to Si5, and not as a free atom.", "HSE06": 0.79, "HISS": 0.94, "LC-ωPBE": 1.08, "r²SCAN": 0.74, "r²SCAN+rVV10": 0.74, "RPBE": 0.69}], "agreement": {"margin": 0.05, "all methods": {"on_each_member's_sign": {"agree": 4, "disagree": 0}, "on_each_pair's_order": {"agree": 1, "disagree": 0, "too_close_to_tell": 5}}, "HISS against HSE06": {"on_each_member's_sign": {"agree": 4, "disagree": 0}, "on_each_pair's_order": {"agree": 5, "disagree": 0, "too_close_to_tell": 1}, "mean_difference": 0.09, "mean_absolute_difference_as_percent_of_the_mean_size": 10.0, "mean_absolute_difference_in_changes_between_members_as_percent_of_their_mean_size": 42.0}, "LC-ωPBE against HSE06": {"on_each_member's_sign": {"agree": 4, "disagree": 0}, "on_each_pair's_order": {"agree": 1, "disagree": 0, "too_close_to_tell": 5}, "mean_difference": 0.14, "mean_absolute_difference_as_percent_of_the_mean_size": 18.4, "mean_absolute_difference_in_changes_between_members_as_percent_of_their_mean_size": 96.5}, "r²SCAN against HSE06": {"on_each_member's_sign": {"agree": 4, "disagree": 0}, "on_each_pair's_order": {"agree": 5, "disagree": 0, "too_close_to_tell": 1}, "mean_difference": -0.0375, "mean_absolute_difference_as_percent_of_the_mean_size": 4.2, "mean_absolute_difference_in_changes_between_members_as_percent_of_their_mean_size": 7.7}, "r²SCAN+rVV10 against HSE06": {"on_each_member's_sign": {"agree": 4, "disagree": 0}, "on_each_pair's_order": {"agree": 5, "disagree": 0, "too_close_to_tell": 1}, "mean_difference": -0.0375, "mean_absolute_difference_as_percent_of_the_mean_size": 4.2, "mean_absolute_difference_in_changes_between_members_as_percent_of_their_mean_size": 4.9}, "RPBE against HSE06": {"on_each_member's_sign": {"agree": 4, "disagree": 0}, "on_each_pair's_order": {"agree": 5, "disagree": 0, "too_close_to_tell": 1}, "mean_difference": -0.035, "mean_absolute_difference_as_percent_of_the_mean_size": 10.0, "mean_absolute_difference_in_changes_between_members_as_percent_of_their_mean_size": 54.5}}}, {"quantity": "the reverse barrier, in eV", "methods_and_checks": ["Plane-wave PAW DFT, with waves that fade out about a cutoff of 510 eV and end at 561, the one k-point (¼, ¼, ¼) and 0.01 eV of Gaussian smearing. A learned potential proposed each route, and r²SCAN and HSE06 each relaxed its ends and its elastic band, unless a member's note says otherwise. The other hybrids are single points on HSE06's path, and the other functionals on r²SCAN's. Each member has its own lowest route, so the partner atoms can differ, as well as what the series changes. A route has a start and an end. Each is this route's own local minimum, with the reactants or the products side by side, and their lowest form can lie well under it. A site alone was relaxed once from the clean stack's structure, with no search for lower forms. Against 10 measured activation energies of H₂'s reaction with dangling bonds and of the H's loss, with zero-point terms, HSE06 was 0.35 eV off on average (16% of their size). That missed our marks, but beat predicting no change between like cases. The others' mean misses were: HISS 0.36 eV (17%), r²SCAN 0.39 eV (18%). At the Si and Ge of a channel, its barriers counted from H₂ in the gas were on average 0.33 eV too low (21%), and its energies to free an H atom 0.48 eV too high (18%). Some of the measured barriers count from H₂ dissolved in the oxide, which could move that first error by 0.1 eV (6%) either way. Those are all in Si, SiGe, SiC or SiO₂, and no other material's, passivant's or step's energy was checked."], "members": [{"member": "a dangling bond on Si, backed by three Si, at H114, 0.6 Å into the Si from interface 1, the upper (001) face of Si under HfSiO₄", "note": "In HSE06 and r²SCAN the H that is given off ends bonded to Hf134, and not as a free atom. In r²SCAN another route's end, with the products placed otherwise, lies 0.87 eV under this one's, so the barrier from there is that much higher.", "HSE06": 0.07, "HISS": 0.11, "LC-ωPBE": 0.15, "r²SCAN": 0.05, "r²SCAN+rVV10": 0.05, "RPBE": 0.03}, {"member": "a dangling bond on Si, backed by two Si and one O, at H108, 0.7 Å into the Si from interface 1, the upper (001) face of Si under HfSiO₄", "note": "In HSE06 and r²SCAN the H that is given off ends bonded to Si95, and not as a free atom. In r²SCAN another route's end, with the products placed otherwise, lies 0.07 eV under this one's, so the barrier from there is that much higher.", "r²SCAN": 0.74, "r²SCAN+rVV10": 0.73}, {"member": "a dangling bond on Si, backed by two Si and one O, at H120, 0.6 Å into the Si from interface 2, the lower (001) face of Si under HfSiO₄", "note": "In HSE06 and r²SCAN the H that is given off ends bonded to Si5, and not as a free atom.", "HSE06": 1.18, "HISS": 1.47, "LC-ωPBE": 1.66, "r²SCAN": 1.09, "r²SCAN+rVV10": 1.09, "RPBE": 0.82}], "agreement": {"margin": 0.05, "all methods": {"on_each_member's_sign": {"agree": 2, "disagree": 0, "too_close_to_tell": 1}, "on_each_pair's_order": {"agree": 3, "disagree": 0}}, "r²SCAN+rVV10 against r²SCAN": {"on_each_member's_sign": {"agree": 2, "disagree": 0, "too_close_to_tell": 1}, "on_each_pair's_order": {"agree": 3, "disagree": 0}, "mean_difference": -0.00333, "mean_absolute_difference_as_percent_of_the_mean_size": 0.5, "mean_absolute_difference_in_changes_between_members_as_percent_of_their_mean_size": 1.0}, "HSE06 against r²SCAN": {"on_each_member's_sign": {"agree": 1, "disagree": 0, "too_close_to_tell": 1}, "on_each_pair's_order": {"agree": 1, "disagree": 0}, "mean_difference": 0.055, "mean_absolute_difference_as_percent_of_the_mean_size": 9.6, "mean_absolute_difference_in_changes_between_members_as_percent_of_their_mean_size": 6.7}, "HISS against r²SCAN": {"on_each_member's_sign": {"agree": 1, "disagree": 0, "too_close_to_tell": 1}, "on_each_pair's_order": {"agree": 1, "disagree": 0}, "mean_difference": 0.22, "mean_absolute_difference_as_percent_of_the_mean_size": 38.6, "mean_absolute_difference_in_changes_between_members_as_percent_of_their_mean_size": 30.8}, "LC-ωPBE against r²SCAN": {"on_each_member's_sign": {"agree": 1, "disagree": 0, "too_close_to_tell": 1}, "on_each_pair's_order": {"agree": 1, "disagree": 0}, "mean_difference": 0.335, "mean_absolute_difference_as_percent_of_the_mean_size": 58.8, "mean_absolute_difference_in_changes_between_members_as_percent_of_their_mean_size": 45.2}, "RPBE against r²SCAN": {"on_each_member's_sign": {"agree": 1, "disagree": 0, "too_close_to_tell": 1}, "on_each_pair's_order": {"agree": 1, "disagree": 0}, "mean_difference": -0.145, "mean_absolute_difference_as_percent_of_the_mean_size": 25.4, "mean_absolute_difference_in_changes_between_members_as_percent_of_their_mean_size": 24.0}}}, {"quantity": "the reaction energy, in eV", "methods_and_checks": ["Plane-wave PAW DFT, with waves that fade out about a cutoff of 510 eV and end at 561, the one k-point (¼, ¼, ¼) and 0.01 eV of Gaussian smearing. A learned potential proposed each route, and r²SCAN and HSE06 each relaxed its ends and its elastic band, unless a member's note says otherwise. The other hybrids are single points on HSE06's path, and the other functionals on r²SCAN's. Each member has its own lowest route, so the partner atoms can differ, as well as what the series changes. A route has a start and an end. Each is this route's own local minimum, with the reactants or the products side by side, and their lowest form can lie well under it. A site alone was relaxed once from the clean stack's structure, with no search for lower forms. Against 10 measured activation energies of H₂'s reaction with dangling bonds and of the H's loss, with zero-point terms, HSE06 was 0.35 eV off on average (16% of their size). That missed our marks, but beat predicting no change between like cases. The others' mean misses were: HISS 0.36 eV (17%), r²SCAN 0.39 eV (18%). At the Si and Ge of a channel, its barriers counted from H₂ in the gas were on average 0.33 eV too low (21%), and its energies to free an H atom 0.48 eV too high (18%). Some of the measured barriers count from H₂ dissolved in the oxide, which could move that first error by 0.1 eV (6%) either way. Those are all in Si, SiGe, SiC or SiO₂, and no other material's, passivant's or step's energy was checked."], "members": [{"member": "a dangling bond on Si, backed by three Si, at H114, 0.6 Å into the Si from interface 1, the upper (001) face of Si under HfSiO₄", "note": "In HSE06 and r²SCAN the H that is given off ends bonded to Hf134, and not as a free atom. In r²SCAN another route's end, with the products placed otherwise, lies 0.87 eV under this one's, so the barrier from there is that much higher.", "HSE06": 1.0, "HISS": 0.97, "LC-ωPBE": 0.88, "r²SCAN": 0.99, "r²SCAN+rVV10": 0.98, "RPBE": 1.08}, {"member": "a dangling bond on Si, backed by two Si and one O, at H108, 0.7 Å into the Si from interface 1, the upper (001) face of Si under HfSiO₄", "note": "In HSE06 and r²SCAN the H that is given off ends bonded to Si95, and not as a free atom. In r²SCAN another route's end, with the products placed otherwise, lies 0.07 eV under this one's, so the barrier from there is that much higher.", "r²SCAN": -0.1, "r²SCAN+rVV10": -0.09}, {"member": "a dangling bond on Si, backed by two Si and one O, at H120, 0.6 Å into the Si from interface 2, the lower (001) face of Si under HfSiO₄", "note": "In HSE06 and r²SCAN the H that is given off ends bonded to Si5, and not as a free atom.", "HSE06": -0.39, "HISS": -0.53, "LC-ωPBE": -0.58, "r²SCAN": -0.36, "r²SCAN+rVV10": -0.34, "RPBE": -0.13}], "agreement": {"margin": 0.05, "all methods": {"on_each_member's_sign": {"agree": 3, "disagree": 0}, "on_each_pair's_order": {"agree": 3, "disagree": 0}}, "r²SCAN+rVV10 against r²SCAN": {"on_each_member's_sign": {"agree": 3, "disagree": 0}, "on_each_pair's_order": {"agree": 3, "disagree": 0}, "mean_difference": 0.00667, "mean_absolute_difference_as_percent_of_the_mean_size": 2.8, "mean_absolute_difference_in_changes_between_members_as_percent_of_their_mean_size": 2.2}, "HSE06 against r²SCAN": {"on_each_member's_sign": {"agree": 2, "disagree": 0}, "on_each_pair's_order": {"agree": 1, "disagree": 0}, "mean_difference": -0.01, "mean_absolute_difference_as_percent_of_the_mean_size": 3.0, "mean_absolute_difference_in_changes_between_members_as_percent_of_their_mean_size": 3.0}, "HISS against r²SCAN": {"on_each_member's_sign": {"agree": 2, "disagree": 0}, "on_each_pair's_order": {"agree": 1, "disagree": 0}, "mean_difference": -0.095, "mean_absolute_difference_as_percent_of_the_mean_size": 14.1, "mean_absolute_difference_in_changes_between_members_as_percent_of_their_mean_size": 11.1}, "LC-ωPBE against r²SCAN": {"on_each_member's_sign": {"agree": 2, "disagree": 0}, "on_each_pair's_order": {"agree": 1, "disagree": 0}, "mean_difference": -0.165, "mean_absolute_difference_as_percent_of_the_mean_size": 24.4, "mean_absolute_difference_in_changes_between_members_as_percent_of_their_mean_size": 8.1}, "RPBE against r²SCAN": {"on_each_member's_sign": {"agree": 2, "disagree": 0}, "on_each_pair's_order": {"agree": 1, "disagree": 0}, "mean_difference": 0.16, "mean_absolute_difference_as_percent_of_the_mean_size": 23.7, "mean_absolute_difference_in_changes_between_members_as_percent_of_their_mean_size": 10.4}}}, {"quantity": "the top's height over the separated reactants, with the site neutral, any molecule in the gas and any carrier at the band edge of Si, in eV", "methods_and_checks": ["Plane-wave PAW DFT, with waves that fade out about a cutoff of 510 eV and end at 561, the one k-point (¼, ¼, ¼) and 0.01 eV of Gaussian smearing. A learned potential proposed each route, and r²SCAN and HSE06 each relaxed its ends and its elastic band, unless a member's note says otherwise. The other hybrids are single points on HSE06's path, and the other functionals on r²SCAN's. Each member has its own lowest route, so the partner atoms can differ, as well as what the series changes. A route has a start and an end. Each is this route's own local minimum, with the reactants or the products side by side, and their lowest form can lie well under it. A site alone was relaxed once from the clean stack's structure, with no search for lower forms. Against 10 measured activation energies of H₂'s reaction with dangling bonds and of the H's loss, with zero-point terms, HSE06 was 0.35 eV off on average (16% of their size). That missed our marks, but beat predicting no change between like cases. The others' mean misses were: HISS 0.36 eV (17%), r²SCAN 0.39 eV (18%). At the Si and Ge of a channel, its barriers counted from H₂ in the gas were on average 0.33 eV too low (21%), and its energies to free an H atom 0.48 eV too high (18%). Some of the measured barriers count from H₂ dissolved in the oxide, which could move that first error by 0.1 eV (6%) either way. Those are all in Si, SiGe, SiC or SiO₂, and no other material's, passivant's or step's energy was checked."], "members": [{"member": "a dangling bond on Si, backed by three Si, at H114, 0.6 Å into the Si from interface 1, the upper (001) face of Si under HfSiO₄", "note": "In HSE06 and r²SCAN the H that is given off ends bonded to Hf134, and not as a free atom. In r²SCAN another route's end, with the products placed otherwise, lies 0.87 eV under this one's, so the barrier from there is that much higher.", "HSE06": 1.21, "HISS": 1.19, "LC-ωPBE": 1.17, "r²SCAN": 1.11, "r²SCAN+rVV10": 1.0, "RPBE": 1.5}, {"member": "a dangling bond on Si, backed by three Si, at H126, 0.5 Å into the Si from interface 2, the lower (001) face of Si under HfSiO₄", "note": "In HSE06 and r²SCAN the H that is given off ends bonded to Si14, and not as a free atom. In HSE06 and r²SCAN the program warned that an end may lie above its minimum, which would make the barrier from it too low. In HSE06 the path passes a well of at least 0.41 eV, so it is more than one step, and only one of its tops was climbed. In r²SCAN the path passes a well of at least 0.64 eV, so it is more than one step, and only one of its tops was climbed. In r²SCAN the path dips at least 0.13 eV under its end on that side of the top, so the barrier from that dip is higher.", "HSE06": 1.17, "HISS": 1.18, "LC-ωPBE": 1.18, "r²SCAN": 1.11, "r²SCAN+rVV10": 1.0, "RPBE": 1.42}, {"member": "a dangling bond on Si, backed by two Si and one O, at H108, 0.7 Å into the Si from interface 1, the upper (001) face of Si under HfSiO₄", "note": "In HSE06 and r²SCAN the H that is given off ends bonded to Si95, and not as a free atom. In r²SCAN another route's end, with the products placed otherwise, lies 0.07 eV under this one's, so the barrier from there is that much higher.", "HSE06": 0.87, "HISS": 1.02, "LC-ωPBE": 1.18, "r²SCAN": 0.76, "r²SCAN+rVV10": 0.67, "RPBE": 0.96}, {"member": "a dangling bond on Si, backed by two Si and one O, at H120, 0.6 Å into the Si from interface 2, the lower (001) face of Si under HfSiO₄", "note": "In HSE06 and r²SCAN the H that is given off ends bonded to Si5, and not as a free atom.", "HSE06": 0.95, "HISS": 1.07, "LC-ωPBE": 1.22, "r²SCAN": 0.84, "r²SCAN+rVV10": 0.74, "RPBE": 1.11}], "agreement": {"margin": 0.05, "all methods": {"on_each_member's_sign": {"agree": 4, "disagree": 0}, "on_each_pair's_order": {"agree": 0, "disagree": 0, "too_close_to_tell": 6}}, "HISS against HSE06": {"on_each_member's_sign": {"agree": 4, "disagree": 0}, "on_each_pair's_order": {"agree": 4, "disagree": 0, "too_close_to_tell": 2}, "mean_difference": 0.065, "mean_absolute_difference_as_percent_of_the_mean_size": 7.1, "mean_absolute_difference_in_changes_between_members_as_percent_of_their_mean_size": 50.0}, "LC-ωPBE against HSE06": {"on_each_member's_sign": {"agree": 4, "disagree": 0}, "on_each_pair's_order": {"agree": 0, "disagree": 0, "too_close_to_tell": 6}, "mean_difference": 0.137, "mean_absolute_difference_as_percent_of_the_mean_size": 15.0, "mean_absolute_difference_in_changes_between_members_as_percent_of_their_mean_size": 105.6}, "r²SCAN against HSE06": {"on_each_member's_sign": {"agree": 4, "disagree": 0}, "on_each_pair's_order": {"agree": 5, "disagree": 0, "too_close_to_tell": 1}, "mean_difference": -0.095, "mean_absolute_difference_as_percent_of_the_mean_size": 9.0, "mean_absolute_difference_in_changes_between_members_as_percent_of_their_mean_size": 12.9}, "r²SCAN+rVV10 against HSE06": {"on_each_member's_sign": {"agree": 4, "disagree": 0}, "on_each_pair's_order": {"agree": 5, "disagree": 0, "too_close_to_tell": 1}, "mean_difference": -0.197, "mean_absolute_difference_as_percent_of_the_mean_size": 18.8, "mean_absolute_difference_in_changes_between_members_as_percent_of_their_mean_size": 10.5}, "RPBE against HSE06": {"on_each_member's_sign": {"agree": 4, "disagree": 0}, "on_each_pair's_order": {"agree": 5, "disagree": 0, "too_close_to_tell": 1}, "mean_difference": 0.198, "mean_absolute_difference_as_percent_of_the_mean_size": 18.8, "mean_absolute_difference_in_changes_between_members_as_percent_of_their_mean_size": 55.6}}}, {"quantity": "the reaction energy between the separated reactants and products, in eV", "methods_and_checks": ["Plane-wave PAW DFT, with waves that fade out about a cutoff of 510 eV and end at 561, the one k-point (¼, ¼, ¼) and 0.01 eV of Gaussian smearing. A learned potential proposed each route, and r²SCAN and HSE06 each relaxed its ends and its elastic band, unless a member's note says otherwise. The other hybrids are single points on HSE06's path, and the other functionals on r²SCAN's. Each member has its own lowest route, so the partner atoms can differ, as well as what the series changes. A route has a start and an end. Each is this route's own local minimum, with the reactants or the products side by side, and their lowest form can lie well under it. A site alone was relaxed once from the clean stack's structure, with no search for lower forms. Against 10 measured activation energies of H₂'s reaction with dangling bonds and of the H's loss, with zero-point terms, HSE06 was 0.35 eV off on average (16% of their size). That missed our marks, but beat predicting no change between like cases. The others' mean misses were: HISS 0.36 eV (17%), r²SCAN 0.39 eV (18%). At the Si and Ge of a channel, its barriers counted from H₂ in the gas were on average 0.33 eV too low (21%), and its energies to free an H atom 0.48 eV too high (18%). Some of the measured barriers count from H₂ dissolved in the oxide, which could move that first error by 0.1 eV (6%) either way. Those are all in Si, SiGe, SiC or SiO₂, and no other material's, passivant's or step's energy was checked."], "members": [{"member": "a dangling bond on Si, backed by three Si, at H114, 0.6 Å into the Si from interface 1, the upper (001) face of Si under HfSiO₄", "note": "In HSE06 and r²SCAN the H that is given off ends bonded to Hf134, and not as a free atom. In r²SCAN another route's end, with the products placed otherwise, lies 0.87 eV under this one's, so the barrier from there is that much higher.", "HSE06": 1.11, "HISS": 1.04, "LC-ωPBE": 0.98, "r²SCAN": 1.24, "r²SCAN+rVV10": 1.21, "RPBE": 1.34}, {"member": "a dangling bond on Si, backed by three Si, at H126, 0.5 Å into the Si from interface 2, the lower (001) face of Si under HfSiO₄", "note": "In HSE06 and r²SCAN the H that is given off ends bonded to Si14, and not as a free atom. In HSE06 and r²SCAN the program warned that an end may lie above its minimum, which would make the barrier from it too low. In HSE06 the path passes a well of at least 0.41 eV, so it is more than one step, and only one of its tops was climbed. In r²SCAN the path passes a well of at least 0.64 eV, so it is more than one step, and only one of its tops was climbed. In r²SCAN the path dips at least 0.13 eV under its end on that side of the top, so the barrier from that dip is higher.", "HSE06": 1.08, "HISS": 1.01, "LC-ωPBE": 0.95, "r²SCAN": 1.2, "r²SCAN+rVV10": 1.17, "RPBE": 1.28}, {"member": "a dangling bond on Si, backed by two Si and one O, at H108, 0.7 Å into the Si from interface 1, the upper (001) face of Si under HfSiO₄", "note": "In HSE06 and r²SCAN the H that is given off ends bonded to Si95, and not as a free atom. In r²SCAN another route's end, with the products placed otherwise, lies 0.07 eV under this one's, so the barrier from there is that much higher.", "HSE06": 0.99, "HISS": 0.91, "LC-ωPBE": 0.86, "r²SCAN": 1.1, "r²SCAN+rVV10": 1.08, "RPBE": 1.24}, {"member": "a dangling bond on Si, backed by two Si and one O, at H120, 0.6 Å into the Si from interface 2, the lower (001) face of Si under HfSiO₄", "note": "In HSE06 and r²SCAN the H that is given off ends bonded to Si5, and not as a free atom.", "HSE06": 1.04, "HISS": 0.94, "LC-ωPBE": 0.92, "r²SCAN": 1.16, "r²SCAN+rVV10": 1.14, "RPBE": 1.34}], "agreement": {"margin": 0.05, "all methods": {"on_each_member's_sign": {"agree": 4, "disagree": 0}, "on_each_pair's_order": {"agree": 1, "disagree": 1, "too_close_to_tell": 4}}, "HISS against HSE06": {"on_each_member's_sign": {"agree": 4, "disagree": 0}, "on_each_pair's_order": {"agree": 3, "disagree": 0, "too_close_to_tell": 3}, "mean_difference": -0.08, "mean_absolute_difference_as_percent_of_the_mean_size": 7.6, "mean_absolute_difference_in_changes_between_members_as_percent_of_their_mean_size": 25.0}, "LC-ωPBE against HSE06": {"on_each_member's_sign": {"agree": 4, "disagree": 0}, "on_each_pair's_order": {"agree": 3, "disagree": 0, "too_close_to_tell": 3}, "mean_difference": -0.128, "mean_absolute_difference_as_percent_of_the_mean_size": 12.1, "mean_absolute_difference_in_changes_between_members_as_percent_of_their_mean_size": 7.5}, "r²SCAN against HSE06": {"on_each_member's_sign": {"agree": 4, "disagree": 0}, "on_each_pair's_order": {"agree": 3, "disagree": 0, "too_close_to_tell": 3}, "mean_difference": 0.12, "mean_absolute_difference_as_percent_of_the_mean_size": 11.4, "mean_absolute_difference_in_changes_between_members_as_percent_of_their_mean_size": 15.0}, "r²SCAN+rVV10 against HSE06": {"on_each_member's_sign": {"agree": 4, "disagree": 0}, "on_each_pair's_order": {"agree": 3, "disagree": 0, "too_close_to_tell": 3}, "mean_difference": 0.095, "mean_absolute_difference_as_percent_of_the_mean_size": 9.0, "mean_absolute_difference_in_changes_between_members_as_percent_of_their_mean_size": 10.0}, "RPBE against HSE06": {"on_each_member's_sign": {"agree": 4, "disagree": 0}, "on_each_pair's_order": {"agree": 1, "disagree": 0, "too_close_to_tell": 5}, "mean_difference": 0.245, "mean_absolute_difference_as_percent_of_the_mean_size": 23.2, "mean_absolute_difference_in_changes_between_members_as_percent_of_their_mean_size": 80.0}}}]}